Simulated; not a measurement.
{"formula": "CrS2", "space_group": "Fd-3m", "property": "plasma frequency and Fermi velocity", "method": {"name": "r²SCAN", "program": "The DFT code and BoltzTraP2 26.3.1", "known_error": "In our tests on 28 metals, its plasma frequencies missed the measured ones by 13% in the median and were mostly too high, most of all in the magnets Fe and FeSn, at 1.7 and 2.6 times the measured."}, "notes": ["BoltzTraP2 interpolated the bands from 104 irreducible k-points. The sums over the Fermi surface are at 300 K, without spin–orbit coupling. The plasma frequency is Drude's, unscreened. All electrons are taken to have one mean free path λ, which isn't calculated. Correlations that make electrons heavier are left out.", "These are the figures of the magnetic order that is given, and can change much with that order.", "The remaining notes are on the crystal's structure and ground state.", "Without a U, r²SCAN can turn an insulating sulfide or selenide with moments into a metal, as r²SCAN did GaV₄S₈ in our tests, though most such metals had no gap in HSE06 either.", "r²SCAN can give a metal moments that are too large, or that the real one lacks, and can choose the wrong order."], "caution": "The crystal's structure or ground state is in some doubt; see the notes after the results.", "structure": {"origin_choice": 2, "cell": {"a": 9.56}, "sites": [["Cr", "16c", 0, 0, 0], ["S", "32e", 0.2466, 0.2466, 0.2466]], "relaxed_in": "r²SCAN", "starting_structure": "a calculated one from the Materials Project"}, "values": {"plasma_frequency_eV": 2.26, "rms_fermi_velocity_1e5_m_per_s": 1.99, "resistivity_times_mean_free_path_1e-16_ohm_m2": 21.7, "spin_polarisation_of_current_percent": 44}, "ground_state": {"method": "r²SCAN", "program": "dft", "energy_above_hull_meV_per_atom": 155, "magnetic_order": "ferromagnetic"}, "notes_on_the_results": {"notes": ["The mean plasma frequency is 1.92 eV for the majority spin and 1.20 eV for the minority spin, which add in squares. In these sums the two spins have 0.81 and 0.09 states per eV and atom, with root-mean-square velocities of 1.78 and 3.35 × 10⁵ m/s. With one relaxation time, the current's spin polarisation is 44%, in favour of the majority spin.", "The remaining notes are on the crystal's structure and ground state.", "The crystal's relaxation began in space group R-3m with 12 atoms in the primitive cell, and ended within 0.03 Å of the higher symmetry of space group Fd-3m.", "The search of magnetic orders also led to another form, with space group F-43m and 18.20 Å³ per atom, which is 8 meV per atom lower.", "Another structure of this formula, one from the Materials Project in space group P-3m1, lies 24 meV per atom below the crystal."]}, "run_times": {"this_property": ["r²SCAN single point with band energies, 5 runs (12 atoms, 432 k-points, spin-polarised): from 6 s (bands at 20 k-points) to 21 s (bands at 320 k-points) on 16 vCPUs (AMD EPYC), summing to 60 s.", "BoltzTraP2, band interpolation and Boltzmann transport, 3 runs (12 atoms, 12 bands): from 3 s (20 irreducible k-points) to 5 s (104 irreducible k-points) on 4 vCPUs (AMD EPYC), summing to 12 s.", "Together these used 17 vCPU-minutes."]}}